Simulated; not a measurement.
{"formula": "Rb3TmNb2O8", "space_group": "P-3m1", "property": "refractive index and optical absorption", "method": {"name": "r²SCAN by independent particles, moved to HSE06's gap, without excitons, local fields, phonons or spin–orbit coupling", "program": "our DFT code", "known_error": "We have no test with 4f electrons held in the core, and in our tests on 54 other crystals with direct gaps over 1.2 eV, it missed the refractive index measured below the gap by 3% on average."}, "notes": ["The 4f electrons of Tm are held in the core, so every transition from or to them is missing, and the real crystal can absorb light below these onsets.", "The onsets share the error of HSE06's gap. In our tests on 35 oxides of early transition metals to which it gave over 4 eV, HSE06's gap was always wider than the measured one, mostly an edge of absorption, by 1.0 eV on average.", "The remaining notes are on the crystal's structure and ground state.", "Tm is calculated as trivalent, with its 4f electrons held in the core, so their moment and levels are left out. Its PAW file is pslibrary's, regenerated with an added f projector that was set by agreement with VASP.", "Tm's empty 4f level may really lie below the conduction band, and narrow the gap.", "The gap in r²SCAN is usually too narrow, unless a real 4f level lies inside it."], "structure": {"cell": {"a": 6.145, "c": 7.876}, "sites": [["Rb", "1a", 0, 0, 0], ["Rb", "2d", "1/3", "2/3", 0.3166], ["Tm", "1b", 0, 0, 0.5], ["Nb", "2d", "1/3", "2/3", 0.7518], ["O", "2d", "1/3", "2/3", 0.9789], ["O", "6i", 0.1687, 0.8313, 0.6674]], "relaxed_in": "r²SCAN", "starting_structure": "a calculated one from the Alexandria database"}, "values": {"refractive_index_at_long_wavelengths": 1.78, "electronic_permittivity": 3.17, "refractive_index_at_589_nm": 1.81, "refractive_index_at_589_nm_by_polarisation": {"across c": 1.79, "along c": 1.85}, "birefringence_at_long_wavelengths": 0.057, "birefringence_at_589_nm": 0.061, "abbe_number": 41, "onset_of_direct_absorption_at_1_per_μm_eV": 6.09, "onset_above_band_gap_eV": 0.11, "onset_of_direct_absorption_at_10_per_μm_eV": 6.52, "direct_absorption_at_589_nm_per_μm": 0, "efficiency_of_an_ideal_solar_cell_0.5_μm_thick_by_direct_absorption_percent": 0.0}, "ground_state": {"method": "r²SCAN", "program": "our DFT code", "energy_above_hull_meV_per_atom": 0, "magnetic_order_without_4f_moments": "none"}, "notes_on_the_results": {"notes": ["Every transition is moved up by 1.06 eV, which makes the least direct gap 6.09 eV, as in HSE06. The band gap in HSE06 is 5.98 eV, and without phonons nothing is absorbed between the two.", "The transition across r²SCAN's least direct gap, at Γ, is weak: its Kane energy 2|p|²/m is 0.79 eV, as a mean over polarisations (0.18 across c and 2.0 along c). Several states lie at each end, and the Kane energy is summed over those at one end. The first transition at that point whose mean Kane energy is 1 eV or more lies 0.41 eV higher.", "Some polarisation reaches 1 per μm at 6.09 eV, and at 6.18 eV all of them do, a spread of 0.09 eV. By axis, it is first reached at 6.18 eV across c and 6.09 eV along c.", "Up to 13 eV, the mean ε₂, smoothed by 0.1 eV, has peaks of 4.5 at 7.2 eV, 4.5 at 8.2 eV and 4.5 at 10.1 eV."]}, "run_times": {"this_property": ["Our DFT code, HSE06 single point with band energies (14 atoms, 18 k-points, bands at 2 k-points): 43 s on 16 vCPUs (Intel Xeon).", "Our DFT code, r²SCAN single point with independent-particle optics (14 atoms, 100 k-points, 122 bands, k·p interpolation between the k-points): 81 s on 4 vCPUs (Intel Xeon).", "Our DFT code, r²SCAN single point with independent-particle optics (14 atoms, 100 k-points, 1 k-point for the optics, 46 empty bands): 24 s on 4 vCPUs (Intel Xeon).", "Together these used 18 vCPU-minutes."]}}